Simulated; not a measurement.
{"formula": "SnSb2Te4", "space_group": "R-3m", "property": "refractive index and optical absorption", "method": {"name": "r²SCAN+rVV10 by independent particles, moved to HSE06's gap, without excitons, local fields, phonons or spin–orbit coupling", "program": "dft", "known_error": "In our test on PbTe, whose gap spin–orbit coupling nearly closes, this method falsely made it a solar cell of 28% efficiency."}, "notes": ["Local fields would lower the index and the absorption most for light polarised perpendicular to its layers. In our tests on four layered semiconductors, that index less the one within the layers was 0.2 to 0.6 too high, so a large birefringence may be half the real one, and a small one many times too small or of the wrong sign. If p, d or f levels of Sb and Te form a band edge, spin–orbit coupling mixes them, which can brighten a weak or forbidden transition, though not one that parity forbids.", "Coordinates of k are in the reciprocal axes of the conventional cell.", "The remaining notes are on the crystal's structure and ground state.", "Without spin–orbit coupling, a narrow gap in r²SCAN+rVV10 of a compound of Sb, Te, Hg or Tl can be too wide as well as too narrow.", "With spin–orbit coupling a gap in r²SCAN+rVV10 is usually too narrow, so it needn't be nearer the real one than the gap without."], "caution": "Some of these results are doubtful; see the notes after them.", "values": {"refractive_index_at_long_wavelengths": 6.46, "electronic_permittivity": 41.8, "refractive_index_at_589_nm": 4.32, "refractive_index_at_589_nm_by_polarisation": {"across c": 4.22, "along c": 4.5}, "birefringence_at_long_wavelengths": 0.466, "birefringence_at_589_nm": 0.275, "abbe_number": null, "onset_of_direct_absorption_at_1_per_μm_eV": 0.62, "onset_above_band_gap_eV": 0.16, "onset_of_direct_absorption_at_10_per_μm_eV": 0.9, "direct_absorption_at_589_nm_per_μm": 110, "efficiency_of_an_ideal_solar_cell_0.5_μm_thick_by_direct_absorption_percent": 11.8}, "structure": {"cell": {"a": 4.337, "c": 41.914}, "sites": [["Sn", "3a", 0, 0, 0], ["Sb", "6c", 0, 0, 0.4254], ["Te", "6c", 0, 0, 0.1317], ["Te", "6c", 0, 0, 0.2884]], "relaxed_in": "r²SCAN+rVV10", "starting_structure": "a calculated one from the Materials Project"}, "ground_state": {"method": "r²SCAN+rVV10", "program": "dft", "energy_above_hull_meV_per_atom": 1, "magnetic_order": "none"}, "notes_on_the_results": {"notes": ["Spin–orbit coupling takes much of HSE06's gap, so this spectrum, which lacks it, may be far from the real one.", "Every transition is moved up by 0.11 eV, which makes the least direct gap 0.46 eV, as in HSE06. That is also its band gap.", "The transition across r²SCAN+rVV10's least direct gap, at the zone-boundary point k = (0, 0, 1.5), is weak: its Kane energy 2|p|²/m is 0.56 eV, as a mean over polarisations (0.00 across c and 1.7 along c). The first transition at that point whose mean Kane energy is 1 eV or more lies 0.12 eV higher.", "The polarisations' onsets lie close together: their spread, from where one reaches 1 per μm to where all do, is 0.06 eV.", "Up to 7 eV, the mean ε₂, smoothed, has a peak of 69 at 1.6 eV.", "Light of 589 nm lies above the direct gap, so the index there is the real part of a complex one, which we haven't tested and which can change fast with the wavelength. The mean index doesn't rise from 656 nm to 486, where it is 5.01 and 3.29, so it has no Abbe number.", "Sunlight (AM1.5G) offers 66.8 mA/cm² above the band gap of 0.46 eV, of which a film 500 nm thick on a mirror, with no reflection at its front, absorbs 62.8. With only the radiative loss of a perfect absorber with that gap, a film's efficiency would be 11.8%.", "Spin–orbit coupling, which is left out, narrows the least direct gap by 0.37 eV, and may move the onsets by as much. A solar cell's efficiency could be far from this one.", "Spin–orbit coupling may invert these bands, which would make this spectrum's edge false.", "The onsets share the error of HSE06's gap. In our tests on 27 semiconductors to which it gave under 1 eV, HSE06 missed the measured gap by 0.2 eV on average."]}, "run_times": {"this_property": ["HSE06 single point with band energies (7 atoms, 100 k-points, bands at 7 k-points): 2.8 min on 16 vCPUs (AMD EPYC).", "r²SCAN+rVV10 single point with independent-particle optics, 2 runs (7 atoms, 128 k-points): 19 s (1 k-point for the optics, 10 empty bands) and 4.2 min (40 empty bands) on 4 vCPUs.", "Together these used 63 vCPU-minutes."]}}